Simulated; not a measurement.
{"material": "amorphous Sc₂O₃ on InP", "family": "amorphous insulators on silicon, germanium and other cubic channels", "design": {"channel": "InP", "host": "Sc", "guest": "Sc", "share": 0.4, "nitrogen": 0}, "what": "one periodic stack of amorphous Sc₂O₃ and InP(001), with two interfaces", "formula": "In48Sc58O99P40", "method": "A stack is periodic, with two abrupt interfaces on InP(001), and has no native oxide, interlayer, hydrogen or fixed charge. Both of the channel's faces end in In. The insulator has just enough extra anions to take the electrons of the faces' cut bonds. The insulator was melted and quenched between the faces by the learned potential PET-MAD, with every mass set to 25 u, under restraints that keep the channel whole, its back bonds free of anions, the anions apart and the film unpolarised. Then r²SCAN relaxed it for up to about eight steps at one k-point, with the channel's inner planes held, and lined up the two sides by the potentials at their atoms. The insulator's edges are medians over 6 cells of the glass alone, which PET-MAD quenched and r²SCAN relaxed. They are from PBE0 with 1/ε∞ of exact exchange, in one snapshot of PET-MAD's zero-point and 300 K vibrations. The channel's edges are HSE06's at r²SCAN's lattice, with the valence edge raised as spin–orbit coupling raises r²SCAN's. The code is our DFT code, but for the channel's lattice and spin–orbit shift and the glass's ε∞, which are VASP's.", "check_against_measurements": {"summary": "This method failed its check, against internal photoemission from one group on 12 channels and photoemission from seven groups on silicon. Between channels, a change in the insulator's conduction edge over the channel's valence edge was 0.68 eV off (root mean square), where 0.5 was allowed and predicting no change gives 0.70. A change of insulator was 0.69 eV off for electrons, against 0.64, and 0.87 for holes, against 0.92. Without silica, both were about twice as far off as predicting no change. Against internal photoemission, the conduction edges of insulators other than silica lay 0.5 eV too low on silicon, on average, and 0.5 eV too high on germanium. Barriers for holes were 0.7 eV too high on average, and Al₂O₃'s and HfO₂'s on silicon 0.9 to 2.3 eV too high. Nine of the alloy channels weren't compared, SiGe among them. The channel's gap, which the barrier for electrons subtracts, is unchecked, as are the density, the permittivity and the bonds.", "properties": {}}, "caveats": ["The potential feels no long-range field, and it sets where the ions near the interface end up, and so the interface's dipole. Melting eight pairs again in r²SCAN moved their mean barriers by up to 0.7 eV, and the standard errors leave that out.", "A stack has a gap if r²SCAN gives it over 0.3 eV at its one k-point. The others are averaged in, and the mean is unsound if they are the majority.", "By our own rule, a cell is partly crystallised if its cations' strongest Bragg peak is over half a perfect crystal's. Glassy ones have 0.15 to 0.4 of it, and some lie between.", "The hybrid's gaps of these glasses can miss those of real films by about 2 eV either way. Silica's is 9.9 eV against a measured 8.9 (Afanas'ev and Stesmans, 2000)."], "this_stack": {"electron_barrier_ev": 2.542, "hole_barrier_ev": 1.906, "r2scan_gap_at_one_k_point_ev": 1.658}, "mean_of_all_stacks": {"electron_barrier_ev": 2.495, "hole_barrier_ev": 1.953, "percent_with_a_gap": 100.0}, "partly_crystallised": false, "strongest_bragg_peak_of_the_cations": 0.222, "mean_atom_of_the_channel_faces": {"bonds_to_insulator_anions": 2.125, "bonds_to_insulator_cations": 0.312, "bonds_along_the_face": 0.0, "share_with_under_four_bonds": 0.062}, "largest_force_left_ev_angstrom": 0.028, "quench_ps": 13.8, "structure_from_learned_potential": {"lattice_angstrom": [[11.81, 0.0, 0.0], [0.0, 11.81, 0.0], [0.0, 0.0, 32.768]], "sites_fractional": [["In", 0.0157, 0.0027, 0.4429], ["In", 0.2402, 0.2317, 0.4532], ["In", 0.9967, 0.5259, 0.4586], ["In", 0.2705, 0.7233, 0.4591], ["In", 0.5399, 0.0718, 0.4555], ["In", 0.7875, 0.269, 0.4436], ["In", 0.5254, 0.5191, 0.4503], ["In", 0.7317, 0.7448, 0.4582], ["P", 0.1272, 0.3846, 0.4125], ["P", 0.3843, 0.1367, 0.4062], ["P", 0.1454, 0.8621, 0.4096], ["P", 0.3843, 0.6219, 0.4045], ["P", 0.6357, 0.382, 0.406], ["P", 0.887, 0.1251, 0.4004], ["P", 0.6251, 0.8932, 0.4141], ["P", 0.8717, 0.6387, 0.4097], ["In", 0.0122, 0.2619, 0.3606], ["In", 0.2567, 0.0005, 0.3624], ["In", 0.0055, 0.7534, 0.3624], ["In", 0.2506, 0.4984, 0.362], ["In", 0.5059, 0.2591, 0.36], ["In", 0.7493, 0.9986, 0.3611], ["In", 0.5051, 0.7606, 0.3628], ["In", 0.7577, 0.509, 0.3607], ["P", 0.125, 0.125, 0.3154], ["P", 0.375, 0.375, 0.3154], ["P", 0.125, 0.625, 0.3154], ["P", 0.375, 0.875, 0.3154], ["P", 0.625, 0.125, 0.3154], ["P", 0.875, 0.375, 0.3154], ["P", 0.625, 0.625, 0.3154], ["P", 0.875, 0.875, 0.3154], ["In", 0.0, 0.0, 0.2703], ["In", 0.25, 0.25, 0.2703], ["In", 0.0, 0.5, 0.2703], ["In", 0.25, 0.75, 0.2703], ["In", 0.5, 0.0, 0.2703], ["In", 0.75, 0.25, 0.2703], ["In", 0.5, 0.5, 0.2703], ["In", 0.75, 0.75, 0.2703], ["P", 0.125, 0.375, 0.2253], ["P", 0.375, 0.125, 0.2253], ["P", 0.125, 0.875, 0.2253], ["P", 0.375, 0.625, 0.2253], ["P", 0.625, 0.375, 0.2253], ["P", 0.875, 0.125, 0.2253], ["P", 0.625, 0.875, 0.2253], ["P", 0.875, 0.625, 0.2253], ["In", 0.0, 0.25, 0.1802], ["In", 0.25, 0.0, 0.1802], ["In", 0.0, 0.75, 0.1802], ["In", 0.25, 0.5, 0.1802], ["In", 0.5, 0.25, 0.1802], ["In", 0.75, 0.0, 0.1802], ["In", 0.5, 0.75, 0.1802], ["In", 0.75, 0.5, 0.1802], ["P", 0.125, 0.125, 0.1352], ["P", 0.375, 0.375, 0.1352], ["P", 0.125, 0.625, 0.1352], ["P", 0.375, 0.875, 0.1352], ["P", 0.625, 0.125, 0.1352], ["P", 0.875, 0.375, 0.1352], ["P", 0.625, 0.625, 0.1352], ["P", 0.875, 0.875, 0.1352], ["In", 0.0039, 0.9912, 0.0877], ["In", 0.256, 0.2465, 0.0898], ["In", 0.9943, 0.5021, 0.0884], ["In", 0.249, 0.7489, 0.0891], ["In", 0.4986, 0.0011, 0.0906], ["In", 0.7535, 0.2525, 0.0883], ["In", 0.5024, 0.4955, 0.09], ["In", 0.7579, 0.7474, 0.0884], ["P", 0.1235, 0.37, 0.0445], ["P", 0.3835, 0.1273, 0.0427], ["P", 0.1449, 0.8834, 0.04], ["P", 0.3553, 0.5989, 0.0462], ["P", 0.6488, 0.4004, 0.0444], ["P", 0.8647, 0.1115, 0.04], ["P", 0.6236, 0.8739, 0.0453], ["P", 0.8834, 0.631, 0.0379], ["In", 0.0397, 0.1996, 0.0095], ["In", 0.2893, 0.995, 0.9871], ["In", 0.0472, 0.7322, 0.9966], ["In", 0.2254, 0.4871, 0.9893], ["In", 0.5276, 0.2609, 0.0091], ["In", 0.7029, 0.0163, 0.9931], ["In", 0.484, 0.7396, 0.0135], ["In", 0.7213, 0.5681, 0.9857], ["O", 0.4938, 0.5192, 0.5951], ["O", 0.9735, 0.6456, 0.6971], ["Sc", 0.2139, 0.2027, 0.9194], ["Sc", 0.2334, 0.4706, 0.8912], ["O", 0.6005, 0.671, 0.7997], ["O", 0.6171, 0.7066, 0.6495], ["O", 0.5401, 0.2008, 0.654], ["O", 0.1372, 0.1025, 0.4745], ["Sc", 0.3506, 0.1249, 0.5539], ["O", 0.3872, 0.4249, 0.6664], ["O", 0.1601, 0.2598, 0.655], ["O", 0.6954, 0.2375, 0.8033], ["O", 0.2823, 0.5829, 0.5604], ["O", 0.837, 0.3663, 0.7368], ["Sc", 0.8605, 0.8698, 0.8233], ["O", 0.8229, 0.8263, 0.5892], ["Sc", 0.1611, 0.0859, 0.6377], ["Sc", 0.6816, 0.2344, 0.5394], ["O", 0.799, 0.1654, 0.88], ["Sc", 0.4817, 0.1969, 0.9186], ["O", 0.8702, 0.7134, 0.8642], ["O", 0.9966, 0.1061, 0.6474], ["Sc", 0.2243, 0.5267, 0.7879], ["Sc", 0.4271, 0.0665, 0.6746], ["Sc", 0.5691, 0.1993, 0.7633], ["O", 0.3021, 0.9478, 0.5562], ["Sc", 0.8673, 0.8188, 0.9182], ["O", 0.2602, 0.0681, 0.6905], ["Sc", 0.1145, 0.5946, 0.5452], ["O", 0.8994, 0.3727, 0.4751], ["O", 0.8009, 0.925, 0.7273], ["Sc", 0.3296, 0.8611, 0.6126], ["O", 0.7547, 0.1105, 0.5723], ["O", 0.1158, 0.5805, 0.873], ["Sc", 0.9469, 0.1077, 0.8565], ["Sc", 0.5889, 0.7739, 0.8508], ["O", 0.8003, 0.6776, 0.9425], ["Sc", 0.4089, 0.7262, 0.9265], ["O", 0.1277, 0.4186, 0.5431], ["O", 0.1037, 0.7893, 0.8415], ["Sc", 0.8371, 0.2267, 0.7659], ["O", 0.0555, 0.5447, 0.7819], ["Sc", 0.945, 0.3716, 0.5345], ["O", 0.0229, 0.8072, 0.9392], ["O", 0.8927, 0.9541, 0.8778], ["O", 0.7847, 0.3546, 0.5597], ["O", 0.5457, 0.8259, 0.73], ["O", 0.8304, 0.5616, 0.6107], ["O", 0.3446, 0.2669, 0.8873], ["Sc", 0.8418, 0.6721, 0.5582], ["O", 0.285, 0.4427, 0.741], ["Sc", 0.3146, 0.417, 0.5331], ["O", 0.4467, 0.4904, 0.506], ["O", 0.3478, 0.0734, 0.9303], ["O", 0.3108, 0.2583, 0.5103], ["Sc", 0.1283, 0.2583, 0.8189], ["O", 0.9186, 0.7562, 0.7818], ["O", 0.0714, 0.9086, 0.7282], ["O", 0.5654, 0.332, 0.7272], ["O", 0.6691, 0.1794, 0.4808], ["Sc", 0.989, 0.2698, 0.6789], ["Sc", 0.7168, 0.3018, 0.858], ["O", 0.7008, 0.8981, 0.8422], ["O", 0.4733, 0.452, 0.7965], ["Sc", 0.4773, 0.7409, 0.6806], ["Sc", 0.6357, 0.9588, 0.7174], ["Sc", 0.7704, 0.5772, 0.8924], ["O", 0.4155, 0.0538, 0.6109], ["O", 0.4018, 0.7566, 0.5006], ["Sc", 0.4959, 0.6356, 0.5382], ["Sc", 0.6462, 0.5688, 0.6181], ["O", 0.5558, 0.3505, 0.8734], ["O", 0.3058, 0.9967, 0.8365], ["O", 0.4901, 0.0639, 0.7343], ["Sc", 0.857, 0.0402, 0.6844], ["O", 0.1399, 0.6277, 0.4852], ["Sc", 0.2665, 0.8273, 0.8214], ["Sc", 0.6441, 0.8178, 0.6011], ["O", 0.9483, 0.143, 0.7241], ["O", 0.9794, 0.3234, 0.6015], ["O", 0.5468, 0.0743, 0.8828], ["Sc", 0.4119, 0.3297, 0.8345], ["Sc", 0.1536, 0.3249, 0.5966], ["Sc", 0.6722, 0.272, 0.6841], ["O", 0.1802, 0.1504, 0.5793], ["Sc", 0.5924, 0.0784, 0.6044], ["O", 0.1914, 0.3732, 0.9395], ["O", 0.9374, 0.0143, 0.8035], ["O", 0.1009, 0.1815, 0.8734], ["O", 0.0239, 0.6922, 0.5912], ["Sc", 0.9324, 0.8054, 0.7215], ["Sc", 0.9601, 0.4833, 0.7309], ["Sc", 0.0473, 0.0493, 0.7605], ["O", 0.518, 0.8317, 0.9032], ["Sc", 0.1378, 0.7322, 0.9008], ["O", 0.6195, 0.9433, 0.5611], ["O", 0.2389, 0.3975, 0.8317], ["Sc", 0.3267, 0.5516, 0.6191], ["Sc", 0.9934, 0.5787, 0.6424], ["Sc", 0.6092, 0.5206, 0.8227], ["Sc", 0.8206, 0.9418, 0.5418], ["Sc", 0.0667, 0.0749, 0.5299], ["O", 0.1641, 0.6334, 0.9617], ["Sc", 0.2321, 0.9043, 0.703], ["O", 0.3731, 0.8324, 0.9753], ["O", 0.2907, 0.803, 0.8912], ["O", 0.6121, 0.6381, 0.4845], ["O", 0.3284, 0.3501, 0.5893], ["O", 0.16, 0.4937, 0.6374], ["Sc", 0.4626, 0.7328, 0.7723], ["Sc", 0.3366, 0.0578, 0.7815], ["Sc", 0.4483, 0.4578, 0.729], ["O", 0.5962, 0.1392, 0.9688], ["Sc", 0.7102, 0.0163, 0.8878], ["O", 0.1509, 0.1229, 0.9713], ["Sc", 0.5324, 0.4772, 0.9244], ["O", 0.0761, 0.3668, 0.7207], ["Sc", 0.9946, 0.8608, 0.6137], ["O", 0.5467, 0.6224, 0.9684], ["O", 0.2925, 0.8985, 0.7605], ["O", 0.6355, 0.9761, 0.654], ["Sc", 0.4477, 0.8942, 0.5327], ["O", 0.6062, 0.6066, 0.8775], ["O", 0.3353, 0.7012, 0.6437], ["O", 0.1669, 0.9081, 0.636], ["O", 0.9301, 0.436, 0.6677], ["O", 0.3011, 0.6725, 0.795], ["O", 0.8101, 0.7891, 0.5116], ["O", 0.4285, 0.1996, 0.7987], ["O", 0.3912, 0.8957, 0.6712], ["O", 0.9464, 0.5554, 0.5254], ["O", 0.4747, 0.3422, 0.9559], ["O", 0.7108, 0.1407, 0.725], ["O", 0.6562, 0.4034, 0.6406], ["Sc", 0.4126, 0.9598, 0.8819], ["O", 0.3737, 0.5529, 0.9092], ["O", 0.6622, 0.6657, 0.5675], ["O", 0.9664, 0.201, 0.5367], ["Sc", 0.0042, 0.6616, 0.8239], ["O", 0.4537, 0.0533, 0.5096], ["O", 0.7067, 0.4632, 0.9339], ["Sc", 0.9089, 0.1589, 0.5947], ["O", 0.7631, 0.4608, 0.8445], ["O", 0.7525, 0.9387, 0.9404], ["Sc", 0.8239, 0.3902, 0.6207], ["O", 0.4686, 0.7864, 0.5814], ["O", 0.1818, 0.1383, 0.781], ["O", 0.817, 0.2236, 0.6505], ["O", 0.4555, 0.6224, 0.7228], ["Sc", 0.487, 0.3458, 0.6188], ["O", 0.5409, 0.2283, 0.5718], ["O", 0.9654, 0.2371, 0.8097], ["O", 0.9699, 0.9964, 0.5768], ["O", 0.4498, 0.832, 0.8251], ["O", 0.9431, 0.9818, 0.4993], ["Sc", 0.2172, 0.3962, 0.6866], ["O", 0.9199, 0.8869, 0.6645]]}, "structure_after_r2scan": {"lattice_angstrom": [[11.81, 0.0, 0.0], [0.0, 11.81, 0.0], [0.0, 0.0, 32.768]], "sites_fractional": [["In", 0.0028, 0.9934, 0.4428], ["In", 0.2254, 0.222, 0.4534], ["In", 0.9815, 0.5175, 0.4592], ["In", 0.2567, 0.712, 0.459], ["In", 0.5269, 0.065, 0.4562], ["In", 0.7758, 0.2574, 0.4448], ["In", 0.511, 0.5097, 0.4498], ["In", 0.7174, 0.7339, 0.4576], ["P", 0.1194, 0.381, 0.4128], ["P", 0.375, 0.133, 0.4062], ["P", 0.1388, 0.8571, 0.4099], ["P", 0.3756, 0.6181, 0.4039], ["P", 0.6286, 0.3755, 0.4062], ["P", 0.8801, 0.1209, 0.4], ["P", 0.6175, 0.8893, 0.4142], ["P", 0.8635, 0.6343, 0.4093], ["In", 0.0076, 0.2579, 0.3613], ["In", 0.2515, 0.9957, 0.3628], ["In", 0.0004, 0.7489, 0.3627], ["In", 0.2448, 0.4928, 0.3621], ["In", 0.5004, 0.2537, 0.3603], ["In", 0.7441, 0.9939, 0.3613], ["In", 0.5007, 0.7567, 0.3635], ["In", 0.7522, 0.5031, 0.3612], ["P", 0.125, 0.125, 0.3154], ["P", 0.375, 0.375, 0.3154], ["P", 0.125, 0.625, 0.3154], ["P", 0.375, 0.875, 0.3154], ["P", 0.625, 0.125, 0.3154], ["P", 0.875, 0.375, 0.3154], ["P", 0.625, 0.625, 0.3154], ["P", 0.875, 0.875, 0.3154], ["In", 0.0, 0.0, 0.2703], ["In", 0.25, 0.25, 0.2703], ["In", 0.0, 0.5, 0.2703], ["In", 0.25, 0.75, 0.2703], ["In", 0.5, 0.0, 0.2703], ["In", 0.75, 0.25, 0.2703], ["In", 0.5, 0.5, 0.2703], ["In", 0.75, 0.75, 0.2703], ["P", 0.125, 0.375, 0.2253], ["P", 0.375, 0.125, 0.2253], ["P", 0.125, 0.875, 0.2253], ["P", 0.375, 0.625, 0.2253], ["P", 0.625, 0.375, 0.2253], ["P", 0.875, 0.125, 0.2253], ["P", 0.625, 0.875, 0.2253], ["P", 0.875, 0.625, 0.2253], ["In", 0.0, 0.25, 0.1802], ["In", 0.25, 0.0, 0.1802], ["In", 0.0, 0.75, 0.1802], ["In", 0.25, 0.5, 0.1802], ["In", 0.5, 0.25, 0.1802], ["In", 0.75, 0.0, 0.1802], ["In", 0.5, 0.75, 0.1802], ["In", 0.75, 0.5, 0.1802], ["P", 0.125, 0.125, 0.1352], ["P", 0.375, 0.375, 0.1352], ["P", 0.125, 0.625, 0.1352], ["P", 0.375, 0.875, 0.1352], ["P", 0.625, 0.125, 0.1352], ["P", 0.875, 0.375, 0.1352], ["P", 0.625, 0.625, 0.1352], ["P", 0.875, 0.875, 0.1352], ["In", 0.0021, 0.9929, 0.0874], ["In", 0.2543, 0.2472, 0.0897], ["In", 0.9925, 0.5034, 0.0883], ["In", 0.2481, 0.7494, 0.0889], ["In", 0.497, 0.0024, 0.0903], ["In", 0.7529, 0.2531, 0.088], ["In", 0.5009, 0.497, 0.0896], ["In", 0.7569, 0.7477, 0.0883], ["P", 0.12, 0.3697, 0.0445], ["P", 0.381, 0.1287, 0.0421], ["P", 0.143, 0.8839, 0.0395], ["P", 0.3514, 0.5979, 0.0455], ["P", 0.6485, 0.4032, 0.0436], ["P", 0.86, 0.11, 0.0394], ["P", 0.6194, 0.8719, 0.0452], ["P", 0.8793, 0.6302, 0.0371], ["In", 0.0337, 0.201, 0.0089], ["In", 0.2841, 0.9952, 0.9874], ["In", 0.0429, 0.7325, 0.9965], ["In", 0.2194, 0.4874, 0.9892], ["In", 0.5259, 0.2637, 0.0084], ["In", 0.6955, 0.0143, 0.9928], ["In", 0.4765, 0.7416, 0.0122], ["In", 0.7126, 0.5689, 0.9848], ["O", 0.4751, 0.5072, 0.5946], ["O", 0.9585, 0.6205, 0.7018], ["Sc", 0.2045, 0.2056, 0.9188], ["Sc", 0.2257, 0.4714, 0.8915], ["O", 0.6018, 0.6613, 0.7973], ["O", 0.5962, 0.6962, 0.648], ["O", 0.5267, 0.1852, 0.6538], ["O", 0.1183, 0.0972, 0.4751], ["Sc", 0.3296, 0.1139, 0.5526], ["O", 0.3677, 0.4078, 0.6661], ["O", 0.134, 0.251, 0.6541], ["O", 0.6834, 0.2297, 0.803], ["O", 0.2643, 0.5723, 0.5595], ["O", 0.8304, 0.3311, 0.7318], ["Sc", 0.859, 0.8682, 0.825], ["O", 0.8031, 0.8151, 0.5877], ["Sc", 0.1438, 0.0815, 0.6353], ["Sc", 0.6599, 0.2262, 0.5408], ["O", 0.7843, 0.1628, 0.8812], ["Sc", 0.4706, 0.1906, 0.92], ["O", 0.8647, 0.7133, 0.8651], ["O", 0.9771, 0.0909, 0.6477], ["Sc", 0.216, 0.5233, 0.7862], ["Sc", 0.4089, 0.051, 0.6748], ["Sc", 0.5567, 0.1866, 0.7635], ["O", 0.2836, 0.9359, 0.5549], ["Sc", 0.8608, 0.8192, 0.9193], ["O", 0.2384, 0.0631, 0.6887], ["Sc", 0.096, 0.5847, 0.5445], ["O", 0.8875, 0.3645, 0.4737], ["O", 0.7822, 0.8974, 0.7243], ["Sc", 0.3087, 0.8538, 0.6116], ["O", 0.7277, 0.1045, 0.576], ["O", 0.1092, 0.583, 0.874], ["Sc", 0.9358, 0.111, 0.8588], ["Sc", 0.5819, 0.7742, 0.8452], ["O", 0.7924, 0.6768, 0.9424], ["Sc", 0.4147, 0.7248, 0.9239], ["O", 0.1091, 0.4087, 0.5414], ["O", 0.0975, 0.7882, 0.8424], ["Sc", 0.8262, 0.1994, 0.767], ["O", 0.0436, 0.5282, 0.7851], ["Sc", 0.923, 0.3615, 0.5346], ["O", 0.0177, 0.8086, 0.9396], ["O", 0.8841, 0.9536, 0.8788], ["O", 0.7596, 0.3503, 0.5593], ["O", 0.521, 0.8167, 0.729], ["O", 0.8122, 0.5543, 0.6119], ["O", 0.3389, 0.2682, 0.8879], ["Sc", 0.8211, 0.6599, 0.5578], ["O", 0.2676, 0.4344, 0.7397], ["Sc", 0.2952, 0.4073, 0.5327], ["O", 0.4278, 0.4817, 0.5048], ["O", 0.3384, 0.0725, 0.9303], ["O", 0.2946, 0.248, 0.5103], ["Sc", 0.1015, 0.2732, 0.8185], ["O", 0.9178, 0.7517, 0.7838], ["O", 0.0285, 0.9108, 0.721], ["O", 0.5532, 0.3205, 0.7278], ["O", 0.6555, 0.171, 0.4819], ["Sc", 0.9631, 0.2547, 0.6834], ["Sc", 0.712, 0.3005, 0.8555], ["O", 0.6958, 0.8996, 0.8389], ["O", 0.4495, 0.4646, 0.7956], ["Sc", 0.4564, 0.7333, 0.6788], ["Sc", 0.6208, 0.947, 0.7153], ["Sc", 0.7603, 0.5803, 0.8913], ["O", 0.3869, 0.0437, 0.6111], ["O", 0.3876, 0.7443, 0.5004], ["Sc", 0.4791, 0.6236, 0.5378], ["Sc", 0.6269, 0.557, 0.6181], ["O", 0.5488, 0.3647, 0.8679], ["O", 0.3083, 0.9932, 0.8353], ["O", 0.4651, 0.0546, 0.7353], ["Sc", 0.8947, 0.9936, 0.6912], ["O", 0.1238, 0.6193, 0.4846], ["Sc", 0.2575, 0.8266, 0.8188], ["Sc", 0.6226, 0.8067, 0.6002], ["O", 0.9489, 0.1252, 0.7287], ["O", 0.9577, 0.316, 0.5977], ["O", 0.5364, 0.0747, 0.883], ["Sc", 0.3983, 0.3329, 0.8337], ["Sc", 0.1313, 0.3203, 0.5965], ["Sc", 0.6608, 0.2564, 0.6847], ["O", 0.156, 0.1442, 0.5771], ["Sc", 0.5679, 0.0669, 0.6043], ["O", 0.1844, 0.374, 0.9397], ["O", 0.9336, 0.0156, 0.8051], ["O", 0.0882, 0.1916, 0.8736], ["O", 0.007, 0.6795, 0.59], ["Sc", 0.9105, 0.7745, 0.7232], ["Sc", 0.9448, 0.4643, 0.733], ["Sc", 0.0577, 0.0305, 0.7652], ["O", 0.5165, 0.8349, 0.8983], ["Sc", 0.1354, 0.7352, 0.9013], ["O", 0.6041, 0.932, 0.5585], ["O", 0.227, 0.3997, 0.8325], ["Sc", 0.3084, 0.539, 0.618], ["Sc", 0.9738, 0.5686, 0.6438], ["Sc", 0.5956, 0.514, 0.8239], ["Sc", 0.7981, 0.9297, 0.5409], ["Sc", 0.0385, 0.07, 0.5295], ["O", 0.1568, 0.6325, 0.9619], ["Sc", 0.202, 0.903, 0.7], ["O", 0.3738, 0.8353, 0.972], ["O", 0.2889, 0.8036, 0.8904], ["O", 0.5992, 0.6266, 0.4838], ["O", 0.3074, 0.3444, 0.5893], ["O", 0.1409, 0.4827, 0.6367], ["Sc", 0.4573, 0.7053, 0.7698], ["Sc", 0.3191, 0.0672, 0.7816], ["Sc", 0.4321, 0.443, 0.7272], ["O", 0.588, 0.1366, 0.9691], ["Sc", 0.698, 0.0123, 0.887], ["O", 0.1457, 0.1246, 0.971], ["Sc", 0.5251, 0.4757, 0.9222], ["O", 0.0614, 0.3538, 0.7225], ["Sc", 0.9777, 0.8447, 0.61], ["O", 0.5393, 0.6272, 0.9661], ["O", 0.22, 0.9273, 0.7632], ["O", 0.5874, 0.9544, 0.6528], ["Sc", 0.4311, 0.8835, 0.5318], ["O", 0.5954, 0.6109, 0.8764], ["O", 0.3171, 0.6914, 0.6409], ["O", 0.1454, 0.9022, 0.6348], ["O", 0.918, 0.4244, 0.6673], ["O", 0.2803, 0.678, 0.7864], ["O", 0.7933, 0.7768, 0.5112], ["O", 0.4152, 0.2044, 0.7977], ["O", 0.3576, 0.8833, 0.6731], ["O", 0.9276, 0.5459, 0.5246], ["O", 0.4716, 0.341, 0.9547], ["O", 0.6909, 0.122, 0.7271], ["O", 0.6364, 0.392, 0.6414], ["Sc", 0.4009, 0.9587, 0.8837], ["O", 0.3669, 0.5534, 0.9083], ["O", 0.6424, 0.6532, 0.5669], ["O", 0.9294, 0.1892, 0.5355], ["Sc", 1.0, 0.6544, 0.8262], ["O", 0.4349, 0.0431, 0.5087], ["O", 0.6974, 0.4649, 0.9326], ["Sc", 0.8837, 0.1482, 0.5963], ["O", 0.7546, 0.463, 0.8437], ["O", 0.742, 0.9362, 0.9402], ["Sc", 0.8061, 0.3817, 0.6207], ["O", 0.4512, 0.7802, 0.5811], ["O", 0.1666, 0.1521, 0.785], ["O", 0.8034, 0.2243, 0.6499], ["O", 0.446, 0.6058, 0.7182], ["Sc", 0.4689, 0.333, 0.6195], ["O", 0.5147, 0.2155, 0.5716], ["O", 0.9357, 0.2438, 0.8148], ["O", 0.9458, 0.9878, 0.576], ["O", 0.4375, 0.8137, 0.8189], ["O", 0.9227, 0.9711, 0.4977], ["Sc", 0.197, 0.384, 0.686], ["O", 0.9108, 0.8396, 0.6625]]}, "definitions": "The barrier for holes is the channel's valence edge less the insulator's, and that for electrons is the insulator's conduction edge less the channel's. By our own rule, the glass's valence edge passes over one filled level for every 20 anions, which in oxides usually puts it 0.2 to 0.7 eV under the highest, and with nitrogen can put it further. Its conduction edge passes over up to as many empty levels that are spread over fewer than ten atoms.", "run_times": ["r²SCAN and HSE06 on the channel's crystal in our DFT code (8 atoms): 28 s on 16 vCPUs (AMD EPYC).", "melt, quench and vibrations of the glass with PET-MAD, 6 runs (105 atoms): 959 to 2,937 s each on 4 vCPUs (AMD EPYC, Intel Xeon).", "r²SCAN relaxation of the glass in our DFT code, 6 runs (105 atoms): 75 to 466 s each on 16 vCPUs (AMD EPYC, Intel Xeon).", "levels of the glass in our DFT code, once with HSE06 and twice with dielectric-dependent PBE0, 6 runs (105 atoms): 253 to 497 s each on 16 vCPUs (AMD EPYC).", "melt and quench of the insulator on the channel with PET-MAD, 10 runs (245 atoms): 768 to 1,720 s each on 16 vCPUs (AMD EPYC, Intel Xeon).", "r²SCAN relaxation of the stack in our DFT code, 10 runs (245 atoms): 176 to 704 s each on 16 vCPUs (AMD EPYC, Intel Xeon)."]}